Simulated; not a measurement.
{"formula": "Mg3HgO4", "space_group": "Cmmm", "property": "point defect", "of": {"defect": "Hg vacancy"}, "method": {"name": "r²SCAN supercell at one k-point, searched from several starting structures in PBEsol, corrected for its size, and set against HSE06's band edges", "program": "VASP 6.6.1, with our DFT code for the band edges and the permittivity, and pydefect 0.10.1 for the correction", "known_error": "This sort of defect wasn't checked systematically, but donors' levels deeper than 0.1 eV were 0.4 eV from measured ones on average, and anion vacancies' 0.6 eV, and localised holes were up to 0.8 eV too deep; formation energies were 0.5 eV off for Schottky and Frenkel pairs, nearly all in halides, and a like calculation of neutral oxygen vacancies was 0.8 eV off."}, "notes": ["Charges from +2 to −2 were calculated, in a supercell of 96 atoms whose images lie 10.8 Å apart. There, at one mean-value k-point, away from Γ, VASP relaxed 24 defect structures with PBEsol, and then, with r²SCAN, the best at each charge that the defect held. A relaxation stops, often at its first step in the second functional, once it is predicted to gain under 4 meV more in the first or 8 meV in the second, and that gain is counted. One that runs out of steps may have up to 50 meV left. The size correction (after Kumagai and Oba) uses a static permittivity of 18 to 22 by axis.", "At a charge of 0 or above, the vacancy's holes can bond the anions around it in many ways. So further starting structures brought those anions together, or moved one towards the empty site. The most promising new structures, if any, were also relaxed in r²SCAN, and count where it finds them clearly lower. A still lower one isn't ruled out.", "Only the nearest neighbours are listed, so longer bonds may be left out.", "The remaining notes are on the crystal's structure and ground state.", "The gap in r²SCAN is typically 20 to 30% too narrow, by our tests."], "caution": "Some of these results are doubtful; see the notes after them.", "values": {"host_band_gap_eV": 2.15, "stable_charges": [0, -1, -2], "further_charges_may_be_stable": true, "transition_levels": [{"charges": "0/-1", "above_valence_band_eV": null, "below_conduction_band_eV": null}, {"charges": "-1/-2", "above_valence_band_eV": 0.8, "below_conduction_band_eV": 1.34, "kind": "hole localised at the defect"}], "formation_energy_with_fermi_level_at_valence_band_top_eV": {"+2": 2.34, "0": null, "-1": 1.73, "-2": 2.53}, "formation_energy_with_fermi_level_in_mid_gap_eV": 0.39, "growth_for_these_energies": {"chemical_potentials_from_elements_at_0_K_eV": {"Hg": 0.0}, "in_equilibrium_with": ["the phases into which the crystal would decompose, in its place", "elemental Hg", "solid MgO from the Materials Project", "solid MgHgO₂ (structure by analogy)"]}, "unpaired_electrons": {"-1": 1, "-2": 0}}, "structure": {"cell": {"a": 6.297, "b": 8.805, "c": 3.1}, "sites": [["Mg", "2a", 0, 0, 0], ["Mg", "4f", 0.25, 0.25, 0.5], ["Hg", "2b", 0.5, 0, 0], ["O", "4h", 0.2184, 0, 0.5], ["O", "4i", 0, 0.2371, 0]], "relaxed_in": "r²SCAN", "starting_structure": "a guess, made by putting other elements into a known structure and scaling its cell"}, "ground_state": {"method": "r²SCAN", "program": "our DFT code", "energy_above_hull_meV_per_atom": 171, "magnetic_order": "none"}, "notes_on_the_results": {"notes": ["Aligned by the mean electrostatic potential, HSE06's valence-band top lies 0.74 eV below r²SCAN's, and its conduction-band bottom 0.17 eV above r²SCAN's, whose gap is 1.23 eV with the supercell's settings. These values leave out spin–orbit coupling, which narrows the ground state's gap by 0.05 eV. Unless it is said below, a deep level stays put while those edges move, so its depth changes by that edge's shift.", "The level (0/−1) isn't given: a further hole may well be held like the one before it, but this method can't show how deeply. At the level (−1/−2) the hole is localised on and around one Hg (one with 4 O neighbours). Its energy is taken from the orbital that it empties, in the distorted cell with that orbital filled, since r²SCAN would spread it out, and moves with the valence-band top from r²SCAN to HSE06. In our tests holes that spread this far over their neighbours came out 0.2 to 0.3 eV too deep in a cell of the usual size. It isn't known whether the defect can turn positive.", "At a charge of −2, its 6 nearest O (at first 2.31 to 2.35 Å away) move by under 0.05 Å on average. At a charge of −1 the defect has the localised hole. 34% of its orbital is on one Hg, with 57% in all on four O nearby. The Hg's 4 bonds to O, of 2.24 to 2.34 Å, change by between −0.08 and +0.04 Å.", "At a charge of +2 it or the atoms near it can rearrange, but the best such structure that was found misses being stable by 0.65 eV where it comes nearest: one O atom nearby moves 1.9 Å, into the empty site, and then has 2 O at 1.46 to 1.52 Å.", "By these energies the crystal can't form from O₂ at 1000 K and 1 bar (−1.10 eV for O), so, of the growths that its competing phases allow, the one that needs the least of that gas is taken, whether or not it is the best. These energies put the crystal 171 meV per atom above its competing phases of other formulas, so it is taken as level with them, which narrows the chemical potentials' range or fixes them.", "The following capture's numbers are only for information, and aren't settled, since the carrier is loosely trapped, and in GaN such a one's emission came out 0.8 eV too low. At a charge of −1 the defect can capture an electron from the conduction-band bottom, which frees 1.34 eV. The atoms then move, by 3.0 amu^½ Å in mass-weighted distance, and give 1.01 eV to phonons, so the emission peaks at 0.33 eV. Of that relaxation, 0.34 eV is the correction for the cell's size, mostly for the ions' polarisation beyond it. The motion and its forces are only those within the cell. By the forces that set off that motion, the phonons' mean energy is 62 meV, and so the Huang–Rhys factor is 16. That makes the band 0.59 eV wide at half its height in the cold, and 0.65 eV at 300 K. The two states' parabolas cross 0.03 eV up, which is the classical barrier to capture without light. Any error in HSE06's gap passes into these energies.", "These further numbers aren't settled. By r²SCAN's own states, at +2, 0 and −2, without the trapped one, (+2/0) lies 0.03 eV above the valence-band top, and (0/−2) lies 0.07 eV above the valence-band top.", "With the Fermi level at the valence-band top, Mg on Hg's site and a distant vacancy of Mg together cost 1.5 eV less, so there this vacancy may turn into such a pair. By this method a hole also traps itself in the perfect crystal, by 0.34 eV, so no more than the rest of its depth binds it to the defect.", "These numbers aren't settled, and are only for information. With the Fermi level at the valence-band top, the formation energy came out at 1.69 eV or less at a charge of 0. A bound isn't a run's energy, but that of the next charge with a weakly bound carrier added.", "With the Fermi level less than 0.88 eV below the conduction-band bottom its energy is below zero, so it would form until it had pushed the Fermi level back. No growth is in equilibrium with so unstable a crystal. Its own atoms' chemical potentials are on average 0.17 eV higher than those that are used, and one element's may be many times that, which would shift the formation energies, but not the levels."]}, "run_times": {"this_property": ["Our DFT code, r²SCAN single point (8 atoms, 120 k-points): 4 s on 4 vCPUs (AMD EPYC).", "Our DFT code, HSE06 single point with band energies (8 atoms, 225 k-points, bands at 4 k-points): 50 s on 16 vCPUs (AMD EPYC).", "Our DFT code, r²SCAN single point with band energies (8 atoms, 250 k-points, bands at 4 k-points): 4 s on 4 vCPUs (AMD EPYC).", "Our DFT code, r²SCAN DFPT Γ-point phonons, permittivity and Born charges with their ground state (8 atoms, 180 k-points, further k-points of its own for the field's response): 21 s on 16 vCPUs (AMD EPYC).", "pydefect, finite-size charge corrections, 24 runs: 2 to 3 s each on 4 vCPUs, summing to 54 s.", "Its runs, timed or not, include those on the perfect crystal, and any on an element, but not those behind its hull of competing phases."]}}